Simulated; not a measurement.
{"series": "The I2 stacking fault on (0 0 0 1) in hcp Ru(1−x)Mo(x)", "what_changes": "the composition", "about": "These values are gathered from the members' own records, and the series may have further members that aren't given here. A pair of members is compared in the methods that have both. The methods disagree on it if two put it in opposite orders, each by more than any stated margin, and it's otherwise too close to tell if one is within that margin. Signs are counted likewise. A percentage is null where the mean size is within the margin. Agreement between methods doesn't show that they're right.", "quantities": [{"quantity": "the fault's energy, in mJ/m²", "methods_and_checks": ["r²SCAN relaxed a member in the DFT code, with plane waves and PAW, and any other functional is a single point on that structure, scaled to its own volume but for HSE06 and TASK. The changes from the pure host missed their check against six measured alloys, of Cu, Ag, Ni and Ge. All fell, as measured, but five fell too far, and the median error was 91% (19 mJ/m²). In Cu that can take the energy below zero, where the measured ones stay positive. The one semiconductor was GeSi, whose measured change is within its own error. Real alloys needn't be random."], "members": [{"member": "x = 0", "r2SCAN": 663.0, "PBEsol": 651.0, "RPBE": 582.0}, {"member": "x = 0.083", "note": "Its 3 quasirandom cells span 0.6 mJ/m².", "r2SCAN": 629.0, "PBEsol": 621.0, "RPBE": 556.0}, {"member": "x = 0.167", "note": "Its 3 quasirandom cells span 7.7 mJ/m².", "r2SCAN": 539.0, "PBEsol": 543.0, "RPBE": 484.0}, {"member": "x = 0.333", "note": "Its 3 quasirandom cells span 18.2 mJ/m².", "r2SCAN": 332.0, "PBEsol": 347.0, "RPBE": 309.0}], "agreement": {"margin": 3.0, "all methods": {"on_each_member's_sign": {"agree": 4, "disagree": 0}, "on_each_pair's_order": {"agree": 6, "disagree": 0}}, "PBEsol against r2SCAN": {"on_each_member's_sign": {"agree": 4, "disagree": 0}, "on_each_pair's_order": {"agree": 6, "disagree": 0}, "mean_difference": -0.25, "mean_absolute_difference_as_percent_of_the_mean_size": 1.8, "mean_absolute_difference_in_changes_between_members_as_percent_of_their_mean_size": 8.6}, "RPBE against r2SCAN": {"on_each_member's_sign": {"agree": 4, "disagree": 0}, "on_each_pair's_order": {"agree": 6, "disagree": 0}, "mean_difference": -58.0, "mean_absolute_difference_as_percent_of_the_mean_size": 10.7, "mean_absolute_difference_in_changes_between_members_as_percent_of_their_mean_size": 17.7}}}]}